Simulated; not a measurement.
{"series": "Guests put into the same voids of amorphous Ru₅₀Zr₅₀, in which only the guest changes", "guest": "Hf", "host": "amorphous Ru₅₀Zr₅₀", "what": "One extra Hf atom, put in turn into each cell's roomiest void and the roomiest that lies 4.5 Å or more from that, and the lowest way that was found out of the place in which it comes to rest. That can be the site of a host atom, which it has pushed away. These are single hops, often uphill or with neighbours moving too, and not a path across the film.", "method": "Plane-wave PAW DFT in our DFT code, in neutral cells at the host's own lattice, with a Gaussian smearing of 0.1 eV and no vibrational terms. r²SCAN relaxed the atoms to about 0.025 eV/Å, and ran climbing-image elastic bands to 0.06, at the one k-point (¼, ¼, ¼) and without the program's default test that a top has only one unstable direction. Its energies are single points with a search for lower electronic states, on a shifted 2×2×2 mesh, with a smooth cutoff centred on 510 eV, and are extrapolated to no smearing. PBEsol and RPBE have the same structures, scaled to the host's volume in that functional, with no relaxation or search of their own, so a very low barrier can come out negative. They start from r²SCAN's state, or for a foreign guest from V to Ni afresh, with a moment on it.", "search": "The learned potential PET-MAD-S 1.6 let the guest fall, up to six times, to any lower state that it found within 2 Å or behind a barrier under 0.3 eV. It then pulled it in up to 16 directions until it rested in a well 2 Å or more away, and relaxed up to six of those paths. r²SCAN ran up to four of the lowest. From r²SCAN's start, another learned potential then made bands to up to 32 points around the guest, and r²SCAN ran up to three of the lowest. Where r²SCAN met a lower start, both searches proposed again from there, for up to six rounds in all. r²SCAN's lowest band from the last start that moves the guest 1.8 Å or more is given, with any that ends in a well preferred. In 1 of the voids a like guest's result pointed to a much lower path or site, so its path, or its whole structure with this guest in its place, was tried too, with more rounds from any lower start. ", "definitions": "The solution energy is the cell's with the guest, less the host's and that of an atom of the guest's element. Where the host relaxed to a lower state once the guest was taken out, that state is the reference (host_settled_by_eV). The barrier is the path's top over its start, and the top over the element is the sum of those two. Any settling of the glass along the path counts in its top and end. An element's reference is its crystal, relaxed in each functional: hexagonal close-packed Hf. A rate is (kT/h) exp(−barrier/kT), with that prefactor assumed, for a guest that is already at the start. It ignores the hop back, and so is no rate of diffusion. Neighbours lie within 0.45 Å of the sum of the two covalent radii. Charges and volumes are Bader's, and are null where the program warned of unstable basins at or beside the guest, and for Be, whose charges proved erratic. Moments are Hirshfeld's, and in a host that is otherwise no magnet a small one on the cell alone may be an artefact. atoms_near lists those within 3.6 Å of the guest, by their x, y and z from it in Å. band is at the one k-point, and gives each image's distance of the guest from its start in Å, and its energy in eV. Of the other bands, an unfinished one was usually stopped as too high, so its top is no saddle, and one to no well ends under 0.05 eV below its top. band's_warnings are the program's own codes. estimated_change_at_a_relaxed_volume_eV comes from the pressures and the bulk modulus, and isn't included in any value.", "lab_check": "This missed its check. In 16 scored cases in glasses of metals alone, the main method's mean barrier was on average 48% from the measured activation energy of diffusion (Hahn et al., 1987; Dörner and Mehrer, 1991; Sharma et al., 1994; Faupel et al., 2003; Rigoni et al., 2024), and too low in all, where our mark was 20%. So these single hops' barriers and rates shouldn't be taken for those of long-range diffusion. Changes between guests in one glass were off by a mean of 0.18 eV, or 65% of their measured size, and 8 of the 8 over 0.3 eV had the right sign. Ag's mean barrier in CuZr was 32% over a doubtful measurement that we had set aside beforehand. No solution energy was checked.", "known_errors": "Sites differ, so in nitrides and carbides a case's mean solution energy has a standard error of about 0.24 eV (34% of its typical size), and its mean barrier one of 0.23 eV (18%). In other hosts those are 0.16 eV (26%) and 0.18 eV (16%). A missed path leaves a barrier too high, and a missed site leaves a solution energy too high and usually its barrier too low. A settling of the glass that no run exposed counts as binding, and leaves a solution energy too low. The later rounds of the search lowered the first round's top by over 0.1 eV in 161 of 791 voids. In 5% of hops the motion across the top is chiefly the host's, so the barrier of the guest's own step may differ. In 15 cases, a search twice as hard from another seed moved 90 solution energies by a mean of 0.24 eV (31% of their mean size): 22 down and 14 up by over 0.1 eV, and at worst by 2.0. It moved 88 barriers by a mean of 0.29 eV (22% of their mean size): 22 down and 24 up by over 0.1 eV, and at worst by 2.5. It moved those 15 cases' mean barriers by a mean of 0.16 eV (12% of their mean size). Going from the one k-point to the mesh moved 1309 barriers of voids and vacancies by a mean of 0.05 eV (5% of their mean size), and a 3×3×3 mesh then moved 16 voids' barriers by a mean of 0.02 eV (1% of their mean size). VASP's r²SCAN, on the same structures, differed from 23 barriers by a mean of 0.005 eV (0.5% of their mean size). The test of a top's order left 13 voids' barriers unchanged, 12 of them in metallic glasses. Three more, in trial cells of nitrides, gave no comparison, as the repeat found a lower start. No larger cell was tried.", "the_host": {"cells": "3 periodic cells with no surface, chosen from four or five for a low energy and no strong Bragg peak, though so small a cell can be partly ordered or demixed. Learned potentials quenched them from the melt (NEP89, under 1 GPa, at about 7 and 30 K/ps; PET-MAD-S 1.6 at about 50 K/ps). The learned PET-MAD-S 1.6 annealed each briefly and kept whichever of 570 or more local disturbances, swaps of unlike atoms among them, lowered it, and r²SCAN relaxed it to about zero stress. Such a glass can still settle further, and a deposited film can be more porous, less pure or crystalline.", "atoms_in_a_cell": {"Ru": 50, "Zr": 50}, "in_r²SCAN_without_spin": {"density_g_cm3": 8.82, "one_cell's_rough_bulk_modulus_GPa": 170, "states_at_the_Fermi_level_per_eV_and_atom": 0.71}}, "over_the_voids": {"solution_energy_eV": {"count": 6, "mean": {"r²SCAN": -0.33, "PBEsol": -0.41, "RPBE": -0.3}, "r²SCAN's_range": [-1.3, 0.63], "r²SCAN's_standard_error": 0.26, "methods'_agreement_beyond_0.05_eV": {"on_each_member's_sign": {"agree": 5, "disagree": 0, "too_close_to_tell": 1}, "on_each_pair's_order": {"agree": 14, "disagree": 0, "too_close_to_tell": 1}}}, "barrier_eV": {"count": 6, "mean": {"r²SCAN": 1.33, "PBEsol": 1.39, "RPBE": 1.28}, "r²SCAN's_range": [0.71, 2.14], "r²SCAN's_standard_error": 0.21, "methods'_agreement_beyond_0.05_eV": {"on_each_member's_sign": {"agree": 6, "disagree": 0}, "on_each_pair's_order": {"agree": 15, "disagree": 0}}}, "top_over_the_element_eV": {"count": 6, "mean": {"r²SCAN": 1.01, "PBEsol": 0.98, "RPBE": 0.99}, "r²SCAN's_range": [-0.04, 1.93], "r²SCAN's_standard_error": 0.27, "methods'_agreement_beyond_0.05_eV": {"on_each_member's_sign": {"agree": 5, "disagree": 0, "too_close_to_tell": 1}, "on_each_pair's_order": {"agree": 14, "disagree": 0, "too_close_to_tell": 1}}}}, "voids": [{"cell": 1, "took_the_site_of_a_host_atom": "Ru", "solution_energy_eV": {"r²SCAN": -0.21, "PBEsol": -0.41, "RPBE": -0.26}, "barrier_eV": {"r²SCAN": 2.14, "PBEsol": 2.28, "RPBE": 2.11}, "top_over_the_element_eV": {"r²SCAN": 1.93, "PBEsol": 1.87, "RPBE": 1.85}, "end_over_start_eV": {"r²SCAN": 1.43, "PBEsol": 1.54, "RPBE": 1.34}, "log10_of_the_hop's_rate_per_s": {"100 °C": {"r²SCAN": -16.0, "PBEsol": -17.9, "RPBE": -15.6, "spread": 2.3}, "400 °C": {"r²SCAN": -2.9, "PBEsol": -3.9, "RPBE": -2.7, "spread": 1.2}}, "in_r²SCAN": {"start's_distance_from_the_void_Å": 1.5, "at_the_start": {"neighbours": {"Ru": {"count": 6, "shortest_Å": 2.59, "mean_Å": 2.95}, "Zr": {"count": 8, "shortest_Å": 3.01, "mean_Å": 3.24}}, "charge_e": 1.03, "volume_Å³": 16.5, "moment_μB": 0.0, "atoms_near": "Ru -0.30 -2.38 0.98; Ru -2.35 0.86 -0.92; Ru -0.56 2.76 0.37; Ru 1.74 -0.72 2.22; Zr 2.87 0.91 0.08; Zr 0.91 -2.34 -1.72; Zr -2.15 -2.06 -0.80; Zr 0.91 2.34 -1.85; Zr -2.73 0.05 1.58; Zr 0.71 1.72 2.56; Ru 2.52 -2.12 0.29; Ru 1.24 -0.24 -3.12; Zr -1.36 0.24 -3.32"}, "host_atoms_displaced_over_1_Å_at_the_start": {"Ru": 1}, "rise_in_the_cell's_pressure_on_insertion_GPa": 1.84, "estimated_change_at_a_relaxed_volume_eV": {"solution_energy": -0.12, "barrier": -0.08}, "at_the_top": {"neighbours": {"Ru": {"count": 6, "shortest_Å": 2.53, "mean_Å": 2.82}, "Zr": {"count": 6, "shortest_Å": 2.96, "mean_Å": 3.29}}, "charge_e": 1.22, "volume_Å³": 15.7, "moment_μB": 0.0, "atoms_near": "Ru -1.02 0.70 -2.21; Ru -0.57 2.09 1.68; Ru -1.47 -2.28 0.56; Ru 1.42 -2.41 -0.39; Ru 0.85 2.62 -0.94; Zr 2.18 1.53 1.30; Zr -0.67 -2.13 -2.07; Zr 1.19 -1.53 2.37; Ru -1.62 -0.64 2.59; Zr -3.15 0.24 -0.16"}, "moving_most_across_the_top": "Zr, 3.2 Å from the guest", "at_the_end": {"neighbours": {"Ru": {"count": 6, "shortest_Å": 2.58, "mean_Å": 2.9}, "Zr": {"count": 9, "shortest_Å": 3.11, "mean_Å": 3.46}}, "charge_e": 1.18, "volume_Å³": 16.8, "moment_μB": 0.0}, "jump_Å": 2.99, "neighbours_left_behind": 7, "other_atoms_that_moved_over_1_Å": ["Ru 3.3", "Zr 3.3", "Ru 1.4"], "band": [[0.0, 0.0], [0.2, 0.19], [0.4, 0.56], [0.7, 0.98], [1.1, 1.81], [1.6, 2.09], [2.0, 2.25], [2.3, 2.1], [2.7, 1.83], [2.8, 1.65], [3.0, 1.5]], "other_bands'_tops_eV": ["2.77 (unfinished)", "2.85 (unfinished)", "4.70 (unfinished)"], "moved_with_spin": false, "rise_in_the_cell's_pressure_from_start_to_top_GPa": 0.58}}, {"cell": 1, "solution_energy_eV": {"r²SCAN": -0.05, "PBEsol": -0.19, "RPBE": -0.05}, "barrier_eV": {"r²SCAN": 0.86, "RPBE": 0.88}, "top_over_the_element_eV": {"r²SCAN": 0.81, "PBEsol": 0.9, "RPBE": 0.82}, "end_over_start_eV": {"r²SCAN": 0.77, "PBEsol": 0.99, "RPBE": 0.83}, "log10_of_the_hop's_rate_per_s": {"100 °C": {"r²SCAN": 1.3, "PBEsol": -1.8, "RPBE": 1.0, "spread": 3.1}, "400 °C": {"r²SCAN": 6.7, "PBEsol": 5.0, "RPBE": 6.6, "spread": 1.7}}, "in_r²SCAN": {"start's_distance_from_the_void_Å": 4.6, "at_the_start": {"neighbours": {"Ru": {"count": 8, "shortest_Å": 2.52, "mean_Å": 2.91}, "Zr": {"count": 5, "shortest_Å": 2.89, "mean_Å": 3.09}}, "charge_e": 1.31, "volume_Å³": 14.4, "moment_μB": 0.0, "atoms_near": "Ru 2.04 -0.08 1.48; Ru -0.58 1.62 -2.10; Ru -2.63 0.66 0.51; Ru 0.58 -2.46 1.31; Ru -0.31 1.55 2.41; Zr -2.10 -0.92 -1.75; Ru -2.04 -2.05 0.70; Zr 2.17 -1.64 -1.26; Zr -0.98 -0.84 2.85; Zr -1.17 2.96 0.11; Zr 2.83 1.50 -0.51; Ru 0.42 -0.87 -3.11; Ru -0.20 -3.06 -1.18"}, "host_atoms_displaced_over_1_Å_at_the_start": {"Zr": 1}, "rise_in_the_cell's_pressure_on_insertion_GPa": 1.77, "estimated_change_at_a_relaxed_volume_eV": {"solution_energy": -0.11, "barrier": -0.07}, "at_the_top": {"neighbours": {"Ru": {"count": 5, "shortest_Å": 2.51, "mean_Å": 2.9}, "Zr": {"count": 7, "shortest_Å": 2.73, "mean_Å": 3.15}}, "charge_e": 0.76, "volume_Å³": 17.2, "moment_μB": 0.0, "atoms_near": "Ru -1.66 0.27 -1.86; Ru 0.92 -1.43 2.00; Ru 1.45 -0.23 -2.21; Zr 2.68 0.00 0.52; Zr -2.41 1.41 0.70; Zr -2.06 -2.25 -0.44; Zr 0.80 1.53 2.64; Zr 1.28 -2.86 -0.48; Zr 1.34 2.94 -0.28; Ru -1.29 0.19 2.97; Ru -0.37 -2.32 -2.51"}, "moving_most_across_the_top": "the guest", "at_the_end": {"neighbours": {"Ru": {"count": 4, "shortest_Å": 2.42, "mean_Å": 2.75}, "Zr": {"count": 8, "shortest_Å": 2.74, "mean_Å": 3.24}}, "charge_e": 0.77, "volume_Å³": 17.8, "moment_μB": 0.0}, "jump_Å": 2.52, "neighbours_left_behind": 6, "other_atoms_that_moved_over_1_Å": ["Zr 1.5"], "band": [[0.0, 0.0], [0.4, 0.21], [0.8, 0.46], [1.3, 0.67], [1.9, 0.85], [2.2, 0.81], [2.4, 0.77], [2.5, 0.75]], "other_bands'_tops_eV": ["1.15", "1.56 (unfinished)", "2.42 (unfinished)"], "moved_with_spin": false, "rise_in_the_cell's_pressure_from_start_to_top_GPa": 0.5}}, {"cell": 2, "solution_energy_eV": {"r²SCAN": -0.41, "PBEsol": -0.42, "RPBE": -0.39}, "barrier_eV": {"r²SCAN": 1.62, "PBEsol": 1.67, "RPBE": 1.57}, "top_over_the_element_eV": {"r²SCAN": 1.2, "PBEsol": 1.26, "RPBE": 1.18}, "end_over_start_eV": {"r²SCAN": 1.24, "PBEsol": 1.28, "RPBE": 1.17}, "log10_of_the_hop's_rate_per_s": {"100 °C": {"r²SCAN": -9.0, "PBEsol": -9.7, "RPBE": -8.3, "spread": 1.4}, "400 °C": {"r²SCAN": 1.0, "PBEsol": 0.6, "RPBE": 1.4, "spread": 0.8}}, "in_r²SCAN": {"start's_distance_from_the_void_Å": 1.3, "at_the_start": {"neighbours": {"Ru": {"count": 4, "shortest_Å": 2.5, "mean_Å": 2.73}, "Zr": {"count": 9, "shortest_Å": 2.97, "mean_Å": 3.25}}, "charge_e": 0.9, "volume_Å³": 17.2, "moment_μB": 0.0, "atoms_near": "Ru -0.71 2.37 0.33; Ru -2.00 -1.49 -0.86; Ru 0.77 -1.32 2.40; Ru -0.59 -0.72 -2.79; Zr 1.09 -2.74 -0.34; Zr -1.95 0.24 2.44; Zr 0.84 1.69 2.61; Zr 1.86 2.63 -0.26; Zr 2.32 0.17 -2.27; Zr -3.09 0.95 -0.55; Zr 3.05 -0.49 1.16; Zr -1.31 -2.81 1.46; Zr -0.21 1.96 -2.82"}, "host_atoms_displaced_over_1_Å_at_the_start": {"Ru": 1, "Zr": 1}, "rise_in_the_cell's_pressure_on_insertion_GPa": 2.37, "estimated_change_at_a_relaxed_volume_eV": {"solution_energy": -0.19, "barrier": -0.07}, "at_the_top": {"neighbours": {"Ru": {"count": 5, "shortest_Å": 2.44, "mean_Å": 2.83}, "Zr": {"count": 7, "shortest_Å": 2.98, "mean_Å": 3.26}}, "charge_e": 0.87, "volume_Å³": 17.2, "moment_μB": 0.0, "atoms_near": "Ru 0.15 2.13 -1.18; Ru -1.51 -1.30 -1.62; Ru 1.48 -1.21 1.76; Zr -0.92 -2.70 0.86; Zr 1.44 2.09 1.64; Zr 1.55 -2.41 -1.03; Zr -1.64 1.00 2.43; Ru -3.03 -0.76 0.65; Zr -2.56 1.18 -1.50; Ru -0.05 -0.29 -3.35"}, "moving_most_across_the_top": "the guest", "at_the_end": {"neighbours": {"Ru": {"count": 6, "shortest_Å": 2.52, "mean_Å": 2.81}, "Zr": {"count": 7, "shortest_Å": 2.89, "mean_Å": 3.27}}, "charge_e": 1.13, "volume_Å³": 15.3, "moment_μB": 0.0}, "jump_Å": 1.99, "neighbours_left_behind": 5, "other_atoms_that_moved_over_1_Å": ["Zr 1.9", "Ru 1.4", "Ru 1.4", "Ru 1.2"], "band": [[0.0, 0.0], [0.0, 0.1], [0.2, 0.67], [0.5, 1.33], [0.9, 1.58], [1.2, 1.56], [1.6, 1.43], [1.7, 1.42], [1.8, 1.43], [1.9, 1.3], [2.0, 1.18]], "other_bands'_tops_eV": ["1.73 (unfinished)", "3.14 (unfinished)", "3.41 (unfinished)"], "moved_with_spin": false, "rise_in_the_cell's_pressure_from_start_to_top_GPa": 0.39}}, {"cell": 2, "solution_energy_eV": {"r²SCAN": 0.63, "PBEsol": 0.52, "RPBE": 0.55}, "barrier_eV": {"r²SCAN": 0.71, "PBEsol": 0.79, "RPBE": 0.78}, "top_over_the_element_eV": {"r²SCAN": 1.33, "PBEsol": 1.31, "RPBE": 1.33}, "end_over_start_eV": {"r²SCAN": -0.26, "PBEsol": -0.24, "RPBE": -0.17}, "log10_of_the_hop's_rate_per_s": {"100 °C": {"r²SCAN": 3.3, "PBEsol": 2.2, "RPBE": 2.3, "spread": 1.1}, "400 °C": {"r²SCAN": 7.8, "PBEsol": 7.2, "RPBE": 7.3, "spread": 0.6}}, "in_r²SCAN": {"start's_distance_from_the_void_Å": 1.5, "at_the_start": {"neighbours": {"Ru": {"count": 5, "shortest_Å": 2.68, "mean_Å": 2.96}, "Zr": {"count": 8, "shortest_Å": 2.94, "mean_Å": 3.25}}, "charge_e": 0.91, "volume_Å³": 18.0, "moment_μB": 0.0, "atoms_near": "Ru 0.66 2.54 0.53; Ru -2.61 -0.69 -0.46; Ru -0.05 -1.28 2.55; Ru 1.57 1.00 2.27; Zr -1.76 1.58 1.74; Zr 1.27 -2.69 -0.05; Zr 0.31 2.34 -2.08; Zr -0.43 -0.46 -3.11; Zr 2.91 1.22 -0.42; Zr -1.83 -2.54 1.14"}, "host_atoms_displaced_over_1_Å_at_the_start": {"Ru": 1, "Zr": 1}, "rise_in_the_cell's_pressure_on_insertion_GPa": 2.11, "estimated_change_at_a_relaxed_volume_eV": {"solution_energy": -0.15, "barrier": -0.03}, "at_the_top": {"neighbours": {"Ru": {"count": 4, "shortest_Å": 2.51, "mean_Å": 2.63}, "Zr": {"count": 8, "shortest_Å": 2.73, "mean_Å": 3.34}}, "charge_e": 0.82, "volume_Å³": 16.9, "moment_μB": 0.0, "atoms_near": "Ru 0.79 2.38 0.01; Ru 0.16 -1.86 1.81; Ru 2.14 0.44 1.48; Zr -2.02 1.55 0.97; Zr 1.09 -1.97 -1.57; Ru -2.13 -1.00 -1.47; Zr 2.96 0.83 -1.17; Zr -1.66 -2.87 0.21; Zr 0.37 2.02 -2.64; Zr 2.80 -1.98 0.95"}, "moving_most_across_the_top": "the guest", "at_the_end": {"neighbours": {"Ru": {"count": 5, "shortest_Å": 2.42, "mean_Å": 2.77}, "Zr": {"count": 7, "shortest_Å": 2.98, "mean_Å": 3.14}}, "charge_e": 0.91, "volume_Å³": 15.6, "moment_μB": 0.0}, "jump_Å": 2.53, "neighbours_left_behind": 6, "other_atoms_that_moved_over_1_Å": ["Zr 2.2", "Ru 1.9", "Zr 1.2"], "band": [[0.0, 0.0], [0.2, 0.08], [0.3, 0.3], [0.6, 0.65], [0.9, 0.76], [1.3, 0.7], [1.7, 0.65], [2.0, 0.59], [2.2, 0.31], [2.4, -0.18], [2.5, -0.38]], "other_bands'_tops_eV": ["0.83", "1.41 (unfinished)", "1.50 (unfinished)"], "proposed_paths_that_gave_no_band": 1, "moved_with_spin": false, "rise_in_the_cell's_pressure_from_start_to_top_GPa": 0.23}}, {"cell": 3, "took_the_site_of_a_host_atom": "Zr", "solution_energy_eV": {"r²SCAN": -0.6, "PBEsol": -0.72, "RPBE": -0.51}, "barrier_eV": {"r²SCAN": 1.4, "PBEsol": 1.34, "RPBE": 1.26}, "top_over_the_element_eV": {"r²SCAN": 0.79, "PBEsol": 0.62, "RPBE": 0.75}, "end_over_start_eV": {"r²SCAN": 0.68, "PBEsol": 0.79, "RPBE": 0.67}, "log10_of_the_hop's_rate_per_s": {"100 °C": {"r²SCAN": -6.0, "PBEsol": -5.2, "RPBE": -4.1, "spread": 1.9}, "400 °C": {"r²SCAN": 2.7, "PBEsol": 3.1, "RPBE": 3.7, "spread": 1.0}}, "in_r²SCAN": {"start's_distance_from_the_void_Å": 2.1, "at_the_start": {"neighbours": {"Ru": {"count": 7, "shortest_Å": 2.6, "mean_Å": 2.8}, "Zr": {"count": 8, "shortest_Å": 3.12, "mean_Å": 3.59}}, "charge_e": 1.43, "volume_Å³": 14.6, "moment_μB": 0.0, "atoms_near": "Ru -0.51 -1.91 1.68; Ru -2.09 1.59 0.29; Ru 2.19 0.72 -1.33; Ru 2.08 -0.54 1.71; Ru -2.28 -0.50 -1.60; Ru 0.75 2.71 0.54; Zr -0.67 -2.95 -0.75; Zr -0.70 2.60 -1.69; Ru 1.97 -2.59 0.00; Zr -2.50 0.12 2.43"}, "host_atoms_displaced_over_1_Å_at_the_start": {"Ru": 8, "Zr": 6}, "rise_in_the_cell's_pressure_on_insertion_GPa": 1.42, "estimated_change_at_a_relaxed_volume_eV": {"solution_energy": -0.07, "barrier": -0.03}, "at_the_top": {"neighbours": {"Ru": {"count": 6, "shortest_Å": 2.47, "mean_Å": 2.81}, "Zr": {"count": 8, "shortest_Å": 2.95, "mean_Å": 3.38}}, "charge_e": 1.21, "volume_Å³": 15.1, "moment_μB": 0.0, "atoms_near": "Ru -0.50 -1.15 -2.12; Ru 1.97 0.69 1.43; Ru -1.68 1.48 -1.54; Ru -2.49 -0.03 1.09; Ru 1.34 -1.95 1.72; Zr -0.51 0.05 2.91; Zr 1.51 2.41 -1.09; Zr -1.39 -2.74 0.92; Zr 1.37 -2.85 -0.65; Zr -2.93 -0.90 -1.53; Zr -1.95 2.74 0.96; Ru 3.39 0.31 -0.83"}, "moving_most_across_the_top": "Ru, 5.4 Å from the guest", "at_the_end": {"neighbours": {"Ru": {"count": 6, "shortest_Å": 2.53, "mean_Å": 2.9}, "Zr": {"count": 8, "shortest_Å": 2.95, "mean_Å": 3.25}}, "charge_e": 1.13, "volume_Å³": 15.4, "moment_μB": 0.0}, "jump_Å": 2.61, "neighbours_left_behind": 8, "other_atoms_that_moved_over_1_Å": ["Ru 2.3", "Zr 1.7"], "band": [[0.0, 0.0], [0.5, 0.44], [0.7, 0.9], [0.7, 0.94], [0.8, 0.79], [1.1, 0.94], [1.7, 1.0], [2.0, 1.3], [2.3, 1.26], [2.5, 1.01], [2.6, 0.61]], "other_bands'_tops_eV": ["1.65", "2.28 (unfinished)", "2.31 (unfinished)", "4.68 (unfinished)"], "proposed_paths_that_gave_no_band": 1, "moved_with_spin": false, "rise_in_the_cell's_pressure_from_start_to_top_GPa": 0.29}}, {"cell": 3, "solution_energy_eV": {"r²SCAN": -1.3, "PBEsol": -1.24, "RPBE": -1.11}, "barrier_eV": {"r²SCAN": 1.26, "PBEsol": 1.18, "RPBE": 1.1}, "top_over_the_element_eV": {"r²SCAN": -0.04, "PBEsol": -0.05, "RPBE": -0.01}, "end_over_start_eV": {"r²SCAN": 0.68, "PBEsol": 0.57, "RPBE": 0.55}, "log10_of_the_hop's_rate_per_s": {"100 °C": {"r²SCAN": -4.1, "PBEsol": -3.1, "RPBE": -2.0, "spread": 2.1}, "400 °C": {"r²SCAN": 3.7, "PBEsol": 4.3, "RPBE": 4.9, "spread": 1.2}}, "in_r²SCAN": {"start's_distance_from_the_void_Å": 3.5, "at_the_start": {"neighbours": {"Ru": {"count": 6, "shortest_Å": 2.56, "mean_Å": 2.71}, "Zr": {"count": 6, "shortest_Å": 3.06, "mean_Å": 3.19}}, "charge_e": 1.2, "volume_Å³": 14.6, "moment_μB": 0.0, "atoms_near": "Ru -2.40 -0.35 0.83; Ru 0.77 0.54 -2.39; Ru 1.65 -0.57 2.03; Ru -0.03 -2.65 0.61; Ru 0.82 2.71 -0.15; Ru -1.50 1.88 -1.63; Zr -1.91 -1.10 -2.12; Zr 0.55 1.88 2.37; Zr 2.91 0.87 -0.70; Zr -0.79 -1.25 2.76; Zr -2.23 2.30 1.02; Zr 1.53 -1.99 -2.34"}, "host_atoms_displaced_over_1_Å_at_the_start": {"Ru": 14, "Zr": 12}, "rise_in_the_cell's_pressure_on_insertion_GPa": 1.09, "estimated_change_at_a_relaxed_volume_eV": {"solution_energy": -0.04, "barrier": -0.03}, "at_the_top": {"neighbours": {"Ru": {"count": 6, "shortest_Å": 2.53, "mean_Å": 2.78}, "Zr": {"count": 8, "shortest_Å": 2.96, "mean_Å": 3.39}}, "charge_e": 1.18, "volume_Å³": 15.3, "moment_μB": 0.0, "atoms_near": "Ru 2.45 0.30 -0.56; Ru 0.15 -1.10 2.29; Ru -2.20 -0.93 -0.88; Zr -0.50 2.88 0.47; Ru 1.89 -2.28 0.07; Ru 0.45 2.17 -2.02; Zr 0.17 -0.53 -3.01; Ru -0.44 1.38 2.75; Zr -0.83 -3.11 0.00; Zr -2.90 1.00 1.49; Zr -2.27 1.66 -1.99; Zr 2.71 -0.70 2.02"}, "moving_most_across_the_top": "Ru, 2.5 Å from the guest", "at_the_end": {"neighbours": {"Ru": {"count": 6, "shortest_Å": 2.54, "mean_Å": 2.75}, "Zr": {"count": 8, "shortest_Å": 3.06, "mean_Å": 3.35}}, "charge_e": 1.3, "volume_Å³": 14.6, "moment_μB": 0.0}, "jump_Å": 2.31, "neighbours_left_behind": 4, "other_atoms_that_moved_over_1_Å": ["Ru 3.0", "Ru 2.5", "Zr 1.7"], "band": [[0.0, 0.0], [0.1, 0.24], [0.4, 0.7], [0.8, 0.54], [1.0, 0.35], [1.3, 0.48], [1.7, 0.97], [2.1], [2.3, 1.02], [2.3, 0.72], [2.3, 0.63]], "other_bands'_tops_eV": ["3.25 (unfinished)", "3.60 (unfinished)"], "moved_with_spin": false, "rise_in_the_cell's_pressure_from_start_to_top_GPa": 0.31}}], "run_times": ["a search for paths on the learned potential PET-MAD-S 1.6 (101 atoms): 5,208 s on 16 vCPUs (Intel Xeon).", "r²SCAN relaxations and elastic bands in our DFT code, for a guest in a void, 15 runs (101 atoms): 34 to 120 s each on one H100.", "searches for saddles and their ends with a learned potential, and not DFT, 7 runs (101 atoms): 34 to 174 s each on one shared H100.", "searches for lower electronic states, and single points in r²SCAN, PBEsol and RPBE, in our DFT code, 7 runs (100 to 101 atoms): 48 to 161 s each on one H100.", "a search for paths on the learned potential PET-MAD-S 1.6 (101 atoms): 1,533 s on 4 vCPUs (Intel Xeon).", "r²SCAN relaxation of an element's crystal in our DFT code (2 atoms): 15 s on 8 vCPUs (AMD EPYC).", "PBEsol relaxation of an element's crystal in our DFT code (2 atoms): 10 s on 8 vCPUs (AMD EPYC).", "RPBE relaxation of an element's crystal in our DFT code (2 atoms): 11 s on 8 vCPUs (AMD EPYC).", "searches for lower electronic states, and single points in r²SCAN, PBEsol and RPBE, in our DFT code, 2 runs (100 atoms): 42 to 43 s each on one H200."]}